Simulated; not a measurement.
{"material": "amorphous Hf₄₄La₂₉Zr₂₇ oxide", "family": "amorphous high-κ oxides", "design": {"base": "Hf", "second": "Zr", "second_percent": 27, "third": "La", "third_percent": 29, "fourth": null, "fourth_percent": 0, "nitrogen": 0}, "nominal_atomic_percent": {"Hf": 15.41, "La": 10.16, "O": 64.97, "Zr": 9.46}, "method": "One cell of this glass, which learned potentials quenched from the melt and DFT then relaxed. One cell's values scatter about the glass's. Springs kept the hot anions from pairing. So fast a quench leaves more disorder than a real glass has, and the composition may really crystallise or unmix. VASP then calculated the cells in r²SCAN+rVV10 at one k-point, without spin. A cell counts as relaxed if no force is over 0.15 eV/Å. A learned potential proposes how the ions follow a strain or a field, and directions in which it slides are pinned. That can leave one cell's modulus a fifth too high. The moduli are Voigt's averages, an upper bound. Neighbours are counted within 1.32 times the cation's usual distance to its three nearest anions, and their means are over the cations. The mean bond length averages each kind of bond's median. The formation energy is from the elements' crystals and molecules, whose runs had their own cutoff and k-meshes, with no correction. The electrons' responses are plain r²SCAN's. The spectrum is of independent electrons on a finer mesh, with the empty bands raised by HSE06's shift. Tauc's line is fitted where α is 30,000 to 200,000 per cm, and no gap is given where it ends well below the cells' lowest transitions. The index is at 633 nm, from ε∞ in a finite field, with that spectrum's dispersion.", "check_against_measurements": {"summary": "Against measurements on dense films and bulk glasses of oxides and oxynitrides, this method's mean error, and its root-mean-square error in a change, were: density 1% low and 5% (45 cases); Young's modulus 18% low and 21% (29 cases); index 1% high and 3% (34 cases); dielectric constant κ 3% low and 37% (76 cases); Tauc gap 13% low and 23% (31 cases, and 1 with no value). Over amorphous materials of all sorts, they were 1% high and 2% for 50 bond lengths, and 1% high and 13% for 53 coordination numbers. No formation energy or thermal conductivity was compared.", "properties": {"density": {"bar": "met", "least_change_taken_as_resolved": "12%"}, "Young's modulus": {"bar": "missed, with an error in a change of 21% (23% among films), against a bar of 11% and 64% for predicting no change", "least_change_taken_as_resolved": "26%"}, "refractive index": {"bar": "missed, with an error in a change of 4.1% among films, against a bar of 3.5% and 19% for predicting no change", "least_change_taken_as_resolved": "7%"}, "dielectric constant κ": {"bar": "missed, with an error in a change of 37% (45% among films), against a bar of 15% and 90% for predicting no change", "least_change_taken_as_resolved": "57%"}, "Tauc gap": {"bar": "missed, with an error in a change of 23%, against a bar of 9% and 39% for predicting no change", "least_change_taken_as_resolved": "26%"}, "mean bond length": {"bar": "missed, with an error in a change of 2.7% among films, against a bar of 2% and 22% for predicting no change", "least_change_taken_as_resolved": "4%"}, "mean coordination number": {"bar": "missed, with an error in a change of 13% (15% among films), against a bar of 10% and 69% for predicting no change", "least_change_taken_as_resolved": "17%"}}}, "atoms_in_the_cell": {"Hf": 15, "La": 10, "O": 63, "Zr": 9}, "density_g_per_cm3": 7.392, "youngs_modulus_gpa": 110.587, "mean_coordination": 6.5, "mean_bond_length_angstrom": 2.244, "formation_energy_ev_per_atom": -3.74, "static_dielectric_constant": 23.94, "refractive_index": 2.103, "tauc_gap_ev": 5.411, "bulk_modulus_gpa": 121.511, "shear_modulus_gpa": 41.009, "electronic_dielectric_constant": 4.287, "hse06_gap_between_levels_at_gamma_ev": 5.026, "failures": [], "structure_from_the_learned_potential": {"cubic_cell_side_angstrom": 11.035, "positions_angstrom": {"Hf": [[4.264, 1.857, 10.096], [2.512, 5.96, 4.612], [2.524, 2.68, 6.623], [2.603, 10.843, 4.207], [1.933, 8.461, 6.577], [9.607, 10.024, 3.589], [10.098, 1.518, 9.213], [8.088, 2.38, 3.605], [10.659, 0.571, 6.058], [0.901, 3.166, 3.622], [7.055, 7.112, 8.77], [6.289, 10.736, 3.514], [6.404, 4.536, 0.741], [5.304, 1.143, 6.452], [9.488, 8.085, 6.91]], "La": [[7.666, 10.371, 0.518], [0.728, 0.394, 1.083], [4.371, 7.195, 1.656], [6.166, 4.778, 5.129], [10.934, 5.163, 8.042], [3.994, 5.46, 8.382], [10.552, 8.231, 10.148], [5.358, 8.229, 5.932], [4.323, 2.703, 3.034], [7.347, 3.655, 8.647]], "O": [[7.749, 9.24, 3.307], [9.522, 5.691, 2.192], [2.756, 0.212, 10.453], [3.068, 6.285, 10.402], [9.917, 3.186, 2.94], [0.75, 2.172, 5.418], [9.283, 0.761, 7.397], [9.861, 9.627, 5.675], [0.199, 10.843, 9.752], [0.399, 7.745, 7.746], [7.464, 8.349, 7.004], [5.828, 3.054, 10.35], [7.768, 6.413, 4.189], [5.053, 7.646, 8.273], [0.791, 1.678, 7.899], [3.009, 3.487, 9.907], [0.305, 5.222, 10.597], [4.574, 3.307, 6.705], [8.293, 4.105, 0.11], [3.419, 9.376, 5.346], [6.475, 5.62, 7.265], [9.016, 6.657, 8.72], [10.575, 2.234, 0.028], [5.687, 9.564, 1.911], [1.279, 10.488, 6.535], [8.298, 0.652, 9.741], [6.247, 1.934, 4.676], [4.29, 4.644, 1.33], [9.295, 0.881, 4.481], [2.256, 6.575, 2.601], [4.393, 0.311, 3.18], [6.704, 3.671, 2.624], [1.321, 7.647, 4.825], [3.457, 1.242, 5.407], [6.829, 9.055, 9.577], [0.727, 8.917, 0.908], [3.494, 1.367, 8.097], [3.96, 1.706, 1.032], [0.529, 5.026, 4.399], [8.699, 8.22, 0.551], [4.516, 6.315, 4.22], [8.355, 3.829, 5.062], [2.843, 9.288, 8.303], [2.768, 3.854, 4.518], [6.571, 6.41, 1.559], [6.274, 5.674, 9.954], [2.786, 9.548, 2.504], [9.606, 3.376, 8.58], [6.148, 10.471, 5.446], [5.361, 0.064, 10.522], [7.304, 0.945, 2.37], [3.146, 6.798, 6.478], [3.981, 8.842, 0.072], [0.658, 10.264, 3.723], [9.785, 6.204, 6.147], [1.996, 4.448, 7.321], [9.711, 10.791, 1.749], [1.181, 3.851, 1.723], [10.115, 8.075, 3.162], [5.487, 10.466, 7.751], [9.293, 9.361, 8.505], [1.955, 1.496, 3.007], [6.788, 1.61, 7.666]], "Zr": [[2.408, 4.71, 0.284], [1.086, 8.264, 2.745], [8.253, 7.307, 2.297], [7.629, 10.593, 8.118], [10.169, 4.147, 0.847], [4.704, 9.372, 9.317], [4.073, 10.602, 1.158], [9.51, 5.332, 4.348], [1.88, 0.039, 8.614]]}}, "structure_relaxed_by_dft": {"cubic_cell_side_angstrom": 10.982, "positions_angstrom": {"Hf": [[4.216, 1.852, 10.046], [2.499, 5.903, 4.654], [2.487, 2.674, 6.577], [2.572, 10.789, 4.225], [1.978, 8.433, 6.567], [9.552, 9.938, 3.587], [10.034, 1.497, 9.161], [8.052, 2.364, 3.571], [10.61, 0.564, 5.995], [0.91, 3.155, 3.574], [7.039, 7.11, 8.759], [6.267, 10.699, 3.542], [6.347, 4.516, 0.73], [5.272, 1.139, 6.441], [9.474, 8.027, 6.899]], "La": [[7.624, 10.329, 0.506], [0.708, 0.384, 1.09], [4.328, 7.169, 1.674], [6.129, 4.72, 5.115], [10.912, 5.116, 8.009], [4.028, 5.415, 8.344], [10.541, 8.125, 10.115], [5.384, 8.126, 5.884], [4.322, 2.675, 3.031], [7.323, 3.661, 8.596]], "O": [[7.693, 9.176, 3.31], [9.438, 5.641, 2.182], [2.726, 0.236, 10.4], [3.049, 6.275, 10.322], [9.871, 3.146, 2.907], [0.733, 2.172, 5.366], [9.26, 0.712, 7.356], [9.837, 9.565, 5.664], [0.192, 10.792, 9.685], [0.429, 7.701, 7.714], [7.449, 8.338, 6.995], [5.747, 3.086, 10.249], [7.706, 6.384, 4.203], [5.046, 7.618, 8.239], [0.803, 1.705, 7.838], [2.939, 3.484, 9.817], [0.274, 5.253, 10.538], [4.565, 3.318, 6.693], [8.224, 4.054, 0.075], [3.477, 9.351, 5.347], [6.433, 5.635, 7.22], [8.979, 6.579, 8.659], [10.504, 2.217, 0.022], [5.66, 9.509, 1.922], [1.334, 10.467, 6.433], [8.236, 0.668, 9.67], [6.21, 1.902, 4.634], [4.262, 4.622, 1.305], [9.209, 0.85, 4.455], [2.228, 6.491, 2.606], [4.368, 0.291, 3.197], [6.676, 3.659, 2.608], [1.343, 7.618, 4.827], [3.447, 1.283, 5.363], [6.782, 9.027, 9.543], [0.704, 8.866, 0.936], [3.487, 1.372, 8.048], [3.911, 1.711, 1.034], [0.529, 5.01, 4.364], [8.649, 8.149, 0.541], [4.494, 6.286, 4.202], [8.316, 3.791, 5.044], [2.812, 9.25, 8.297], [2.766, 3.821, 4.443], [6.511, 6.375, 1.557], [6.222, 5.676, 9.915], [2.764, 9.478, 2.53], [9.565, 3.348, 8.494], [6.237, 10.433, 5.489], [5.321, 0.086, 10.495], [7.227, 0.947, 2.338], [3.203, 6.804, 6.465], [3.929, 8.815, 0.085], [0.634, 10.21, 3.713], [9.765, 6.163, 6.124], [1.998, 4.52, 7.093], [9.638, 10.731, 1.756], [1.152, 3.813, 1.675], [10.056, 7.983, 3.195], [5.433, 10.457, 7.744], [9.255, 9.284, 8.501], [1.936, 1.46, 2.992], [6.801, 1.633, 7.575]], "Zr": [[2.386, 4.707, 0.278], [1.08, 8.187, 2.763], [8.182, 7.267, 2.289], [7.589, 10.528, 8.024], [10.096, 4.119, 0.827], [4.674, 9.33, 9.281], [4.055, 10.555, 1.18], [9.462, 5.31, 4.332], [1.867, 0.059, 8.566]]}}, "run_times": ["melt and quench on the learned potential PET-MAD-S 1.6 (with VASP's single points, to correct its pressure), 6 runs (97 to 100 atoms): 8,115 to 10,746 s each on 4 vCPUs (AMD EPYC).", "r²SCAN+rVV10 relaxation in VASP, 6 runs (97 to 100 atoms): 599 to 1,618 s each on 16 vCPUs (AMD EPYC, Intel Xeon).", "r²SCAN response to a field in VASP, 4 runs (97 to 100 atoms): 1,541 to 3,528 s each on 16 vCPUs (AMD EPYC, Intel Xeon).", "r²SCAN+rVV10 force constants in VASP, 4 runs (97 to 100 atoms): 793 to 1,301 s each on 16 vCPUs (AMD EPYC, Intel Xeon).", "r²SCAN+rVV10 elastic constants in VASP, 5 runs (97 to 100 atoms): 1,467 to 2,037 s each on 16 vCPUs (AMD EPYC, Intel Xeon).", "HSE06 levels in VASP, 4 runs (97 to 100 atoms): 359 to 1,013 s each on 16 vCPUs (AMD EPYC).", "r²SCAN optical spectrum in VASP, 4 runs (97 to 100 atoms): 719 to 1,561 s each on 16 vCPUs (AMD EPYC).", "r²SCAN+rVV10 elastic constants in VASP, with no result: 3,782 s on 16 vCPUs (AMD EPYC)."]}